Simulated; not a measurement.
{"material": "amorphous SiO₂/largely crystalline HfO₂ with an oxide layer of 50% Ga and 50% Y", "family": "dipole layers between amorphous silica and largely crystalline hafnia", "design": {"dopant": "Ga", "codopant": "Y", "share": 50}, "added_cations_1e14_per_cm2": {"Ga": 3.63, "Y": 3.63}, "method": "Learned potentials made this structure. NEP89 quenched the two films, and PET-MAD relaxed them, and then, with every mass set to 25 u, melted the middle of the stack at 5000 K, held it at 3200 K for 4.5 ps, cooled it to 1400 K in 9 ps and then to 100 K, and relaxed it. r²SCAN at 500 eV (PAW, Γ point, dipole correction) then relaxed it for up to 12 steps, towards 0.12 eV/Å. Atoms tagged 0 stayed where the potentials put them, and those tagged 2 moved as one body. The undoped stacks' and crystalline oxides' values were calculated beforehand in the DFT code, with the same PAW files. A threshold shift is the vacuum step of a blank, which is the same stack with a layer of HfO₂, less this stack's.", "check_against_measurements": "This method missed its check: for six elements, differences between mean shifts were 0.32 V off, where 0.25 was allowed and predicting no change gives 0.44. That supports a large change's direction, and not its size. The other quantities are unchecked. No measured shift was compared for Ga. Measured with Y alone, in other stacks: −0.14 V for 0.1 nm of its oxide, and −0.22 V for 0.7 nm (Zheng et al., IEEE Transactions on Electron Devices, 2022).", "limits": "There is no silicon channel, gate metal or fixed charge, and the layer was put at the interface by hand. The potentials have no explicit long-range electrostatics. PET-MAD's energies favour large dipoles more than r²SCAN's do, so it probably exaggerates differences between layers. The slab's free faces can set its gap. The melt's height is fixed by an assumed volume for each oxide, which the added thickness mostly repeats.", "note": "This is one small glass. Its step scatters from glass to glass by 0.6 to 1.2 V, depending on the layer, so only the mean of many is a prediction. A state's shares are as the DFT code divides it among the atoms, and another division would give other shares.", "zero_of_the_shifts": "The blank only adds HfO₂ to HfO₂, which should shift nothing, yet its vacuum step lies 0.26 ± 0.05 V from that of the stack with no layer, for an unknown cause. So the zero of these shifts is unsure by about that much, and those from the blank were mostly more negative than the measured ones. This layer's mean shift is negative from the blank and positive from the stack with no layer, so the calculation doesn't show which way it moves a threshold.", "threshold_shift_of_all_cells_V": {"mean": -0.249, "standard_error": 0.071, "cells": 126, "mean_from_the_stack_with_no_layer": 0.009}, "r2SCAN": {"vacuum_step_hafnia_less_silica_eV": 0.056, "slab_gap_eV": 2.776, "highest_filled_state_shares": {"Si": 0.0, "O": 0.95, "Hf": 0.01, "Ga": 0.04, "Y": 0.0}, "lowest_empty_state_shares": {"Si": 0.47, "O": 0.53, "Hf": 0.0, "Ga": 0.0, "Y": 0.0}, "threshold_shift_V": -1.536, "largest_force_left_eV_per_angstrom": 0.06, "dopants": {"Ga": {"effective_coordination_number": 4.29, "oxygen_bond_angstrom": 1.92, "share_of_its_oxygens_on_Si": 0.28, "share_of_its_oxygens_on_Hf": 0.67}, "Y": {"effective_coordination_number": 5.6, "oxygen_bond_angstrom": 2.285, "share_of_its_oxygens_on_Si": 0.39, "share_of_its_oxygens_on_Hf": 0.72}}, "Si_O_Si_bridges": 42, "oxygens_on_one_Si": 11, "O_O_bonds": 0}, "structure_from_the_learned_potentials": {"cell_angstrom": [10.5, 10.5, 29.0], "elements": "Si O Si O O O O O O Si O O Si O O O Si O O O Si O O O Si O O O O O Si O Si Si Si Si Si Si O O O O O Si Si O O O Si O O Si O Si Si O O Si O Si O O O O Si O O O O O Si O O Hf O O O O O O O O Hf Hf O Hf O O Hf O O O O O O O O O Hf Hf Hf Hf Hf Hf Hf O Hf O O O O O Hf Hf Hf Hf O O O Hf O O O Hf O O O Hf O O O O O Hf Hf O O O O Hf O Hf O O Ga O Y Ga Y Y O Ga Y O O O O O O O O Ga O O", "tags": "00101001100001000111111100000101000011100011011011010110011001000110111021122122111211212121211222121211122111121121221122221122221212211212122111111111111111111111", "positions_angstrom": [[4.132, 8.754, 5.917], [2.688, 8.373, 5.216], [9.945, 10.137, 12.612], [7.721, 10.191, 6.279], [9.293, 8.968, 11.657], [3.812, 10.216, 6.525], [1.936, 1.716, 6.036], [3.934, 2.777, 10.219], [2.009, 9.608, 15.666], [5.612, 3.394, 6.629], [0.353, 2.418, 8.126], [10.269, 0.332, 6.632], [8.254, 7.881, 8.453], [9.407, 3.025, 10.263], [8.756, 3.938, 7.888], [3.432, 5.638, 8.336], [9.342, 2.672, 8.719], [1.392, 2.275, 10.544], [1.105, 10.143, 12.663], [8.047, 3.794, 12.872], [2.635, 10.215, 12.198], [6.284, 3.962, 10.812], [5.884, 5.229, 13.141], [2.044, 6.545, 10.49], [0.407, 1.832, 6.587], [3.043, 1.366, 8.305], [9.001, 9.326, 8.436], [4.945, 4.82, 6.206], [0.233, 7.231, 5.537], [9.282, 6.299, 11.77], [9.237, 6.753, 5.976], [3.589, 8.039, 9.523], [8.638, 3.799, 6.261], [2.546, 6.866, 8.96], [3.883, 5.871, 6.781], [1.753, 7.31, 6.063], [3.328, 7.535, 11.05], [6.508, 3.872, 12.531], [5.007, 1.416, 15.215], [9.83, 2.774, 5.76], [2.514, 5.866, 5.885], [5.71, 3.415, 8.234], [0.23, 3.57, 12.524], [1.316, 0.572, 15.95], [7.04, 8.724, 6.059], [5.923, 4.852, 16.496], [3.195, 3.198, 18.307], [8.46, 1.379, 8.241], [5.277, 3.432, 9.753], [9.766, 1.093, 11.868], [4.424, 7.41, 6.805], [8.416, 7.594, 11.49], [5.634, 8.903, 5.255], [5.631, 6.82, 12.765], [10.464, 2.462, 11.381], [9.16, 6.843, 7.598], [8.917, 5.226, 5.548], [2.72, 1.652, 9.881], [7.942, 7.454, 9.93], [3.354, 1.25, 6.737], [6.888, 8.104, 7.581], [3.091, 8.668, 12.149], [7.098, 3.296, 5.964], [4.581, 2.198, 6.225], [8.854, 0.055, 7.391], [2.946, 0.292, 10.694], [3.591, 0.633, 13.158], [1.863, 7.658, 7.682], [6.985, 7.579, 12.282], [4.552, 6.638, 11.555], [4.408, 1.919, 13.789], [8.114, 7.74, 5.313], [9.242, 1.506, 23.73], [9.638, 3.243, 19.649], [0.183, 5.044, 19.816], [6.433, 1.503, 23.78], [9.243, 5.008, 23.728], [8.202, 8.373, 20.091], [1.503, 3.254, 21.969], [3.998, 8.504, 23.731], [5.218, 7.431, 17.686], [7.894, 6.635, 18.032], [1.173, 8.504, 17.531], [0.037, 10.253, 23.357], [5.056, 7.532, 14.073], [4.518, 3.186, 19.775], [3.993, 1.511, 23.726], [8.163, 4.955, 20.054], [7.87, 1.505, 22.257], [2.844, 10.034, 18.187], [4.034, 6.754, 21.772], [2.959, 8.485, 20.224], [9.249, 8.506, 23.731], [0.202, 1.357, 19.807], [2.555, 7.01, 18.066], [3.99, 5.008, 23.732], [6.432, 5.004, 23.782], [4.028, 3.261, 21.771], [6.938, 4.702, 18.222], [5.287, 6.755, 23.357], [6.822, 8.557, 18.381], [2.622, 5.006, 22.255], [1.71, 5.024, 18.282], [9.406, 6.646, 19.52], [4.092, 6.925, 19.495], [6.753, 3.255, 21.968], [0.04, 6.755, 23.353], [3.411, 3.135, 14.168], [7.142, 8.858, 16.283], [8.165, 1.637, 20.114], [7.98, 10.302, 18.444], [9.279, 3.254, 21.774], [9.795, 6.294, 15.727], [1.81, 1.548, 18.5], [7.87, 5.005, 22.257], [4.218, 10.132, 19.729], [9.282, 10.253, 21.773], [1.184, 5.005, 23.778], [5.492, 10.346, 18.027], [9.466, 10.252, 19.725], [1.183, 1.504, 23.784], [6.439, 8.506, 23.783], [6.756, 10.254, 21.965], [5.283, 3.255, 23.355], [5.424, 1.36, 20.108], [5.903, 2.83, 18.153], [6.758, 6.756, 21.97], [5.29, 10.253, 23.355], [1.506, 10.255, 21.969], [4.033, 10.252, 21.774], [0.089, 8.608, 19.212], [9.283, 6.756, 21.771], [0.147, 6.388, 17.692], [2.626, 8.506, 22.257], [2.619, 1.505, 22.258], [2.926, 1.457, 20.159], [2.908, 5.142, 20.007], [1.509, 6.757, 21.963], [10.034, 8.384, 16.239], [0.033, 3.254, 23.357], [2.636, 1.455, 16.476], [7.875, 8.505, 22.258], [1.19, 8.503, 23.78], [5.41, 5.056, 19.495], [9.47, 4.997, 12.961], [2.359, 4.662, 16.344], [1.285, 3.767, 14.626], [9.268, 2.541, 16.331], [4.197, 10.154, 16.282], [4.244, 3.404, 16.343], [5.478, 8.508, 19.936], [8.673, 9.797, 15.736], [6.252, 6.878, 15.711], [8.328, 1.059, 16.229], [0.47, 1.665, 15.131], [9.257, 9.981, 14.02], [0.503, 0.224, 17.373], [9.818, 4.137, 15.729], [0.625, 3.177, 18.129], [5.621, 2.54, 12.868], [8.132, 6.351, 14.851], [6.775, 1.256, 18.761], [8.491, 3.359, 17.97], [0.312, 5.775, 14.101]]}, "structure_after_r2SCAN": {"cell_angstrom": [10.5, 10.5, 29.0], "elements": "Si O Si O O O O O O Si O O Si O O O Si O O O Si O O O Si O O O O O Si O Si Si Si Si Si Si O O O O O Si Si O O O Si O O Si O Si Si O O Si O Si O O O O Si O O O O O Si O O Hf O O O O O O O O Hf Hf O Hf O O Hf O O O O O O O O O Hf Hf Hf Hf Hf Hf Hf O Hf O O O O O Hf Hf Hf Hf O O O Hf O O O Hf O O O Hf O O O O O Hf Hf O O O O Hf O Hf O O Ga O Y Ga Y Y O Ga Y O O O O O O O O Ga O O", "tags": "00101001100001000111111100000101000011100011011011010110011001000110111021122122111211212121211222121211122111121121221122221122221212211212122111111111111111111111", "positions_angstrom": [[4.132, 8.754, 5.917], [2.688, 8.373, 5.216], [10.086, 9.951, 12.582], [7.721, 10.191, 6.279], [9.332, 8.86, 11.608], [3.812, 10.216, 6.525], [1.936, 1.716, 6.036], [3.986, 2.669, 10.24], [2.559, 9.127, 15.403], [5.612, 3.394, 6.629], [0.353, 2.418, 8.126], [10.269, 0.332, 6.632], [8.254, 7.881, 8.453], [9.443, 2.896, 10.282], [8.756, 3.938, 7.888], [3.432, 5.638, 8.336], [9.342, 2.672, 8.719], [1.415, 2.092, 10.574], [1.236, 9.975, 12.463], [8.203, 3.652, 12.732], [2.774, 10.055, 12.068], [6.32, 3.953, 10.779], [6.038, 5.062, 13.189], [2.074, 6.506, 10.488], [0.407, 1.832, 6.587], [3.043, 1.366, 8.305], [9.001, 9.326, 8.436], [4.945, 4.82, 6.206], [0.233, 7.231, 5.537], [9.418, 6.187, 11.826], [9.237, 6.753, 5.976], [3.692, 7.924, 9.538], [8.638, 3.799, 6.261], [2.546, 6.866, 8.96], [3.883, 5.871, 6.781], [1.753, 7.31, 6.063], [3.43, 7.375, 11.055], [6.664, 3.726, 12.46], [5.42, 0.919, 14.936], [9.83, 2.774, 5.76], [2.514, 5.866, 5.885], [5.71, 3.415, 8.234], [0.327, 3.416, 12.556], [1.875, 0.053, 15.805], [7.04, 8.724, 6.059], [6.407, 4.228, 16.346], [3.652, 2.6, 18.261], [8.46, 1.379, 8.241], [5.298, 3.376, 9.761], [9.811, 0.951, 11.951], [4.424, 7.41, 6.805], [8.517, 7.445, 11.485], [5.634, 8.903, 5.255], [5.729, 6.657, 12.8], [10.483, 2.326, 11.425], [9.16, 6.843, 7.598], [8.917, 5.226, 5.548], [2.76, 1.552, 9.892], [8.021, 7.358, 9.918], [3.354, 1.25, 6.737], [6.888, 8.104, 7.581], [3.274, 8.528, 12.132], [7.098, 3.296, 5.964], [4.581, 2.198, 6.225], [8.854, 0.055, 7.391], [3.049, 0.126, 10.558], [3.773, 0.455, 12.964], [1.863, 7.658, 7.682], [7.066, 7.4, 12.261], [4.606, 6.444, 11.626], [4.727, 1.596, 13.633], [8.114, 7.74, 5.313], [9.831, 0.834, 23.626], [10.146, 2.573, 19.551], [0.728, 4.338, 19.701], [7.022, 0.832, 23.676], [9.832, 4.337, 23.623], [8.776, 7.674, 19.953], [2.092, 2.583, 21.864], [4.587, 7.833, 23.627], [5.846, 6.628, 17.629], [8.531, 5.947, 17.812], [1.749, 7.928, 17.48], [0.626, 9.581, 23.252], [5.3, 7.343, 14.19], [5.068, 2.48, 19.668], [4.582, 0.839, 23.622], [8.695, 4.349, 19.957], [8.459, 0.834, 22.153], [3.352, 9.359, 18.043], [4.623, 6.082, 21.667], [3.534, 7.828, 20.112], [9.838, 7.835, 23.626], [0.754, 0.703, 19.699], [3.125, 6.362, 17.986], [4.579, 4.337, 23.627], [7.021, 4.332, 23.677], [4.617, 2.59, 21.667], [7.421, 4.083, 18.077], [5.876, 6.083, 23.253], [7.377, 7.864, 18.263], [3.211, 4.334, 22.151], [2.238, 4.421, 18.21], [9.952, 5.959, 19.435], [4.654, 6.246, 19.416], [7.342, 2.584, 21.863], [0.629, 6.083, 23.248], [3.786, 2.797, 14.143], [7.669, 8.202, 16.17], [8.716, 0.965, 19.982], [8.508, 9.602, 18.342], [9.868, 2.582, 21.669], [10.166, 5.815, 15.812], [2.346, 0.904, 18.395], [8.459, 4.334, 22.152], [4.766, 9.467, 19.586], [9.871, 9.582, 21.669], [1.772, 4.334, 23.674], [5.997, 9.674, 17.831], [10.003, 9.61, 19.633], [1.772, 0.832, 23.68], [7.028, 7.835, 23.678], [7.345, 9.582, 21.86], [5.872, 2.584, 23.25], [6.01, 0.67, 19.946], [6.405, 2.186, 18.011], [7.347, 6.085, 21.866], [5.879, 9.582, 23.251], [2.095, 9.584, 21.864], [4.622, 9.58, 21.67], [0.705, 8.047, 19.14], [9.872, 6.085, 21.666], [0.711, 5.834, 17.664], [3.214, 7.835, 22.153], [3.208, 0.834, 22.153], [3.505, 0.778, 20.032], [3.446, 4.524, 19.926], [2.098, 6.085, 21.858], [10.516, 7.872, 16.242], [0.622, 2.582, 23.253], [3.213, 0.868, 16.399], [8.464, 7.834, 22.154], [1.779, 7.832, 23.676], [5.945, 4.358, 19.412], [9.568, 4.915, 13.112], [2.818, 4.093, 16.289], [1.648, 3.465, 14.508], [10.013, 2.006, 16.408], [4.736, 9.572, 16.001], [4.666, 2.826, 16.262], [6.048, 7.871, 19.803], [9.17, 9.31, 15.794], [6.672, 6.252, 15.548], [8.924, 0.573, 16.339], [1.023, 1.238, 15.096], [9.618, 9.61, 14.045], [1.07, -0.367, 17.209], [10.289, 3.688, 15.74], [1.052, 2.463, 17.916], [5.854, 2.324, 12.682], [8.581, 5.752, 14.642], [7.332, 0.6, 18.55], [8.98, 2.788, 17.922], [0.703, 5.501, 14.176]]}, "run_times": ["melt and quench of 2 cells with the learned potential PET-MAD, 64 runs (164 atoms): 1,965 to 5,488 s each on 4 vCPUs (AMD EPYC, Intel Xeon).", "r²SCAN relaxation, 127 runs (164 atoms): 103 to 983 s each on 16 vCPUs (AMD EPYC, Intel Xeon).", "HSE06 single point, 4 runs (164 atoms): 441 to 606 s each on 16 vCPUs (AMD EPYC)."]}